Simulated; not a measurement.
{"material": "amorphous Sn₂₉In₂₈Zn₂₅Ga₁₈ oxide", "nominal_atomic_percent": {"Ga": 7.14, "In": 11.11, "O": 60.32, "Sn": 11.51, "Zn": 9.92}, "how_its_cells_were_made": "The learned potential PET-MAD-S 1.6 cooled 6 melts of about 99 atoms (starting temperature 3500 to 4100 K) at 78 to 90 K/ps, with its pressure corrected to DFT's, to 45% of their starting temperature, and then to 300 K in a few ps. VASP, in r²SCAN+rVV10 without spin, then relaxed each glass's atoms and volume at 0 K. Springs kept the hot anions from pairing. So fast a quench leaves more disorder than a real glass has, and the composition may really crystallise or unmix.", "cell": "Number 6 of 6. One cell's values scatter about the glass's.", "atoms_in_the_cell": {"Ga": 7, "In": 11, "O": 59, "Sn": 11, "Zn": 10}, "structure": {"method": "A learned potential's quench, last relaxed in r²SCAN+rVV10 by our DFT code.", "cubic_cell_side_angstrom": 10.728, "positions_angstrom": {"Ga": [[1.36, 7.1, 2.22], [3.84, 10.69, 4.99], [5.99, 2.46, 4.11], [7.52, 5.49, 7.61], [7.3, 10.71, 5.72], [9.66, 1.59, 0.31], [6.79, 1.98, 10.05]], "In": [[9.74, 7.63, 6.25], [8.5, 2.97, 5.81], [2.89, 4.72, 1.54], [10.27, 9.16, 0.44], [0.22, 0.52, 5.64], [4.82, 9.54, 7.96], [9.04, 4.8, 10.7], [10.35, 4.19, 3.24], [1.35, 1.03, 2.46], [6.73, 9.92, 0.62], [2.92, 2.78, 4.86]], "O": [[6.65, 1.72, 5.8], [10.26, 2.39, 2.08], [7.74, 2.72, 3.61], [10.15, 3.05, 7.12], [4.19, 3.51, 0.5], [5.86, 9.61, 6.07], [6.24, 6.3, 1.34], [8.59, 5.2, 2.12], [9.42, 4.77, 5.0], [2.29, 2.29, 9.63], [2.64, 2.85, 2.7], [7.47, 5.91, 9.43], [7.21, 3.73, 7.26], [1.84, 7.67, 8.6], [8.5, 7.68, 4.54], [8.56, 0.38, 1.32], [10.59, 10.6, 3.36], [3.94, 1.46, 6.32], [0.9, 5.33, 2.02], [1.33, 4.03, 4.88], [3.24, 6.59, 2.58], [9.95, 1.99, 4.7], [5.4, 2.07, 8.89], [10.28, 3.13, 10.15], [2.8, 5.93, 10.48], [4.59, 8.52, 0.68], [1.0, 0.82, 7.59], [0.44, 0.4, 0.41], [3.75, 8.99, 4.03], [5.89, 1.09, 0.74], [6.23, 6.33, 6.62], [7.56, 3.37, 0.25], [3.08, 9.41, 6.56], [10.23, 6.39, 10.2], [3.03, 9.89, 9.28], [6.4, 10.15, 9.1], [3.62, 6.53, 5.76], [8.44, 1.16, 9.56], [9.35, 5.86, 7.41], [8.78, 0.25, 6.8], [8.3, 8.87, 10.33], [1.36, 4.49, 8.06], [2.11, 0.78, 4.55], [8.24, 8.34, 7.53], [4.92, 3.68, 5.2], [4.82, 1.05, 3.68], [4.31, 4.33, 7.84], [1.49, 8.32, 0.82], [0.85, 6.69, 6.11], [4.7, 7.55, 8.91], [8.01, 10.38, 4.12], [5.36, 3.48, 2.69], [6.03, 6.84, 3.9], [0.48, 9.22, 6.15], [10.4, 9.44, 9.0], [9.53, 7.94, 1.99], [3.07, 0.45, 1.44], [0.98, 7.98, 3.76], [6.64, 8.78, 2.34]], "Sn": [[4.8, 7.89, 2.6], [3.05, 7.93, 10.24], [0.69, 2.63, 8.57], [5.36, 2.8, 7.06], [8.43, 10.1, 8.58], [1.43, 9.56, 7.97], [8.92, 1.12, 3.15], [4.37, 1.93, 1.78], [0.24, 4.81, 6.38], [2.31, 7.9, 5.25], [7.79, 7.05, 2.61]], "Zn": [[5.13, 5.57, 5.02], [9.86, 8.89, 3.64], [1.15, 5.93, 9.33], [5.96, 6.83, 10.24], [2.35, 0.57, 10.41], [6.72, 7.89, 5.56], [3.8, 3.46, 9.41], [6.69, 4.34, 1.68], [4.3, 6.21, 7.54], [8.93, 7.31, 9.13]]}}, "density": {"method": "The volume that VASP's r²SCAN+rVV10 gave after the learned potential's quench.", "known_error": "It was 4% from the measured density (root mean square) in 45 oxide glasses and dense films.", "g_per_cm3": 6.26}, "thermal_conductivity": {"method": "Calculated by the harmonic theory of Allen and Feldman, in r²SCAN+rVV10 without spin, by our plane-wave PAW DFT code. That relaxed the cell's atoms again at its volume, to 0.003 eV/Å, and found its force constants by perturbation theory, at 500 eV and Γ. They were interpolated to 4×4×4 wavevectors, with the long-ranged forces of the Born charges. A mode's diffusivity sums its couplings to the others by the heat flux, and we gave that sum's delta function a Gaussian's standard deviation of 1.1 meV, which is four spacings of the lower half of the modes. The modes have Bose–Einstein statistics, and the structure is frozen at every temperature. Anharmonicity, the long free paths of sound waves, any electrons' heat and a film's interfaces are left out.", "known_error": "It usually reads low, and it failed its check on films. For about 55 bulk oxide glasses at room temperature, it gave a median 0.8 of the measured value, and 0.65 to 1.1 for eight in ten. About a quarter of those were measured as diffusivities, which we multiplied by our own heat capacities. For 19 oxide and nitride films the median was 0.8 too, but that range was 0.5 to 1.6, and it predicted the changes between one laboratory's films no better than assuming none. In–Zn and In–Ga–Zn oxides read 0.45 to 0.75, and no oxide of Hf or Zr could be checked. Other temperatures are nearly unchecked, and the cold values can be much lower still, as Si₃N₄'s was at 100 K.", "at_300_k_w_per_m_k": 0.761, "along_x_y_and_z_at_300_k_w_per_m_k": [0.769, 0.722, 0.793], "by_temperature_w_per_m_k": {"100 K": 0.438, "150 K": 0.568, "200 K": 0.657, "250 K": 0.718, "300 K": 0.761, "400 K": 0.813, "500 K": 0.842, "600 K": 0.859}}, "dielectric_response": {"method": "Perturbation theory in r²SCAN+rVV10 by our DFT code, on a shifted 2×2×2 mesh, with the ions' part from the harmonic modes at Γ. One soft mode can dominate that part in a cell.", "known_error": "These weren't themselves checked against measurements. In 356 oxide cells both constants were a median 2% above those of a method in VASP, whose static constant erred by about 25% against measured oxides. That one was 1.6 to 1.8 times too high for five of nine films with much La or Zr, and only 0.4 to 0.6 of the four highest measured constants, those of Nb₂O₅, SrTa₂O₆, LaLuO₃ and a bismuth borate.", "electronic_dielectric_constant": 4.2, "static_dielectric_constant": 15.4, "mean_born_charges_e": {"Ga": 2.97, "In": 3.29, "O": -2.07, "Sn": 3.97, "Zn": 2.16}}, "run_times": ["r²SCAN+rVV10 relaxation, perturbation theory with a field and Allen–Feldman sums in our DFT code (98 atoms): 554 s on 16 vCPUs (AMD EPYC)."]}